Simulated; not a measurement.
{"material": "amorphous SiO₂/largely crystalline HfO₂ with an oxide layer of 50% Gd and 50% Sc, at 3.6×10¹⁴ cations/cm²", "family": "thinner and thicker dipole layers between amorphous silica and largely crystalline hafnia", "design": {"dopant": "Gd", "codopant": "Sc", "share": 50, "cations": 4}, "added_cations_1e14_per_cm2": {"Gd": 1.81, "Sc": 1.81}, "method": "Learned potentials made this structure. NEP89 quenched the two films, and PET-MAD relaxed them, and then, with every mass set to 25 u, melted the middle of the stack at 5000 K, held it at 3200 K for 4.5 ps, cooled it to 1400 K in 9 ps and then to 100 K, and relaxed it. r²SCAN in VASP at 420 eV (PAW, Γ point, dipole correction) then relaxed it for up to 12 steps, towards 0.12 eV/Å. Atoms tagged 0 stayed where the potentials put them, and those tagged 2 moved as one body. A threshold shift is the vacuum step of a blank, which is the same stack with a layer of HfO₂, less this stack's. The learned potential is poor for open 4f shells, so it melted Y in place of Gd, and only the DFT relaxation tells the two apart. There Gd is trivalent, with its 4f electrons held in the core, so their levels are left out of the gap. Our DFT code has no PAW file of Eu, Gd or Yb with 4f in the core, so VASP calculated these cells. The undoped ones are our DFT code's. The blank's layer has as many cations as this one. What HSE06 adds to the blank is taken from a blank with eight. No cell was tested for whether bonds still join the silica to the hafnia.", "check_against_measurements": "At this dose the method failed its check. With La, Al and Y, mean shifts from the blank were 0.165 V off, where predicting no shift gives 0.166, though the three came out in the measured order. From the stack with no layer, which wasn't the check's zero, they were 0.05 V off. The measured values were interpolated or scaled from other doses, and the other elements and quantities are unchecked at this one. Measured with Gd alone, in other stacks: about −0.35 V from a cap of unknown dose, though +0.11 V without the gate's silicon overlayer (Caraveo-Frescas et al., Applied Physics Letters, 2012). Measured with Sc alone, in other stacks: −0.05 V for a whole film of its oxide, with fixed charge taken out (Adachi et al., ECS Transactions 11(4), 157, 2007).", "limits": "There is no silicon channel, gate metal or fixed charge, and the layer was put at the interface by hand. The potentials have no explicit long-range electrostatics. PET-MAD's energies favour large dipoles more than r²SCAN's do, so it probably exaggerates differences between layers. The slab's free faces can set its gap. The melt's height is fixed by an assumed volume for each oxide, which the added thickness mostly repeats.", "note": "This is one small glass. Its step scatters from glass to glass by 0.6 to 1.2 V, depending on the layer, so only the mean of many is a prediction. A state's shares are of its weight inside VASP's PAW spheres, and another division would give other shares.", "zero_of_the_shifts": "The blank only adds HfO₂ to HfO₂, which should shift nothing, yet its vacuum step lies 0.21 ± 0.05 V from that of the stack with no layer, for an unknown cause. So the zero of these shifts is unsure by about that much, and those from the blank were mostly more negative than the measured ones. This layer's mean shift is negative from the blank and positive from the stack with no layer, so the calculation doesn't show which way it moves a threshold.", "threshold_shift_of_all_cells_V": {"mean": -0.132, "standard_error": 0.083, "cells": 128, "mean_from_the_stack_with_no_layer": 0.081}, "r2SCAN": {"vacuum_step_hafnia_less_silica_eV": -0.118, "slab_gap_eV": 3.527, "highest_filled_state_shares": {"Si": 0.0, "O": 0.94, "Hf": 0.06, "Gd": 0.0, "Sc": 0.0}, "lowest_empty_state_shares": {"Si": 0.0, "O": 0.08, "Hf": 0.15, "Gd": 0.01, "Sc": 0.76}, "threshold_shift_V": -1.034, "largest_force_left_eV_per_angstrom": 0.213, "dopants": {"Gd": {"effective_coordination_number": 4.92, "oxygen_bond_angstrom": 2.278, "share_of_its_oxygens_on_Si": 0.64, "share_of_its_oxygens_on_Hf": 0.64}, "Sc": {"effective_coordination_number": 4.72, "oxygen_bond_angstrom": 2.071, "share_of_its_oxygens_on_Si": 0.5, "share_of_its_oxygens_on_Hf": 0.75}}, "Si_O_Si_bridges": 38, "oxygens_on_one_Si": 20, "O_O_bonds": 0}, "structure_from_the_learned_potentials": {"cell_angstrom": [10.5, 10.5, 28.0], "elements": "Si O O O O Si O Si O O O O O O O O Si O O O O Si Si O Si Si Si Si O O O O O O O O O Si O O O Si Si O O O Si O Si Si Si Si O O Si O O O O O O O Si Si O O Si Si O Si O O Hf O O O Hf O O Hf O Hf Hf Hf O O O Hf Hf Hf O O O O O O O O O O O Hf O Hf Hf O O O Hf Hf O Hf O Hf O O O O O Hf Hf O O O O O Hf O O O O Hf Hf O Hf O O O O O O O Hf Hf O O O O Gd O Sc O Sc Gd", "tags": "1111100110011010000000000111011101111111110010011001101101101011000000012121111111212112121212121221222211211111112122222122211122122111222212221111111111", "positions_angstrom": [[2.59, 10.489, 11.389], [6.774, 3.648, 11.808], [1.397, 8.208, 14.429], [2.224, 9.106, 12.142], [3.997, 0.007, 10.614], [8.188, 0.898, 7.034], [1.486, 5.811, 5.385], [4.83, 4.381, 15.548], [0.077, 2.642, 11.583], [5.612, 6.841, 7.382], [10.018, 4.666, 8.644], [8.432, 3.399, 10.004], [9.871, 5.488, 14.278], [2.063, 1.444, 8.005], [8.772, 9.249, 10.563], [3.98, 1.221, 6.056], [5.26, 0.381, 6.627], [0.76, 6.857, 7.7], [5.217, 0.581, 8.228], [10.128, 4.132, 6.138], [8.543, 2.496, 7.361], [6.962, 6.324, 8.18], [1.515, 7.2, 6.294], [6.756, 0.891, 6.222], [4.861, 9.972, 9.336], [2.367, 5.486, 11.425], [9.375, 2.237, 10.571], [2.346, 10.032, 17.94], [9.312, 0.175, 6.06], [0.955, 2.807, 14.071], [8.615, 5.587, 11.517], [3.934, 5.792, 11.572], [3.102, 7.544, 6.508], [1.602, 6.482, 12.496], [8.281, 2.596, 13.844], [3.487, 3.338, 15.547], [6.25, 9.429, 9.957], [1.377, 2.627, 12.515], [1.441, 0.008, 10.279], [10.158, 1.537, 9.355], [6.727, 5.435, 9.58], [7.264, 2.316, 12.626], [1.259, 4.335, 6.098], [4.125, 8.691, 8.643], [1.678, 5.608, 9.982], [7.865, 5.227, 7.315], [2.407, 1.551, 6.375], [7.539, 5.943, 14.935], [8.882, 5.358, 15.592], [0.943, 5.465, 8.521], [9.067, 4.085, 7.393], [7.74, 9.17, 9.349], [4.627, 4.992, 14.046], [0.387, 9.993, 7.924], [1.215, 8.051, 12.838], [2.67, 6.329, 15.908], [1.448, 0.438, 5.679], [8.325, 1.359, 11.572], [6.056, 1.387, 13.082], [7.754, 7.709, 8.613], [0.959, 4.315, 16.549], [8.077, 10.421, 8.379], [7.588, 4.627, 10.732], [4.827, 6.191, 12.923], [0.643, 8.482, 5.742], [5.111, 9.277, 6.303], [0.287, 9.986, 6.301], [4.492, 8.036, 7.186], [2.027, 2.975, 5.641], [0.948, 0.635, 8.925], [1.867, 4.512, 7.602], [4.167, 7.478, 13.606], [8.492, 9.722, 21.076], [6.016, 3.271, 15.6], [4.611, 9.715, 22.563], [8.586, 2.787, 18.805], [9.956, 1.038, 18.428], [0.711, 6.172, 18.628], [6.232, 9.765, 18.735], [2.413, 5.606, 17.751], [3.502, 9.663, 18.986], [3.444, 8.331, 15.23], [0.657, 0.961, 22.174], [8.876, 9.79, 12.454], [7.377, 0.973, 20.793], [0.606, 2.71, 18.53], [2.145, 4.055, 12.217], [5.909, 0.968, 22.187], [7.466, 9.668, 17.216], [3.249, 6.206, 21.082], [8.539, 1.032, 16.815], [1.802, 9.708, 22.601], [10.138, 8.174, 12.547], [4.611, 6.21, 22.564], [3.715, 6.528, 18.871], [1.804, 6.206, 22.601], [8.789, 9.724, 18.859], [7.057, 6.222, 22.615], [1.806, 2.707, 22.6], [8.6, 5.957, 19.037], [4.661, 4.466, 20.599], [0.66, 7.959, 22.178], [4.658, 0.963, 20.602], [0.658, 4.458, 22.177], [2.021, 2.632, 17.005], [7.397, 7.679, 17.686], [4.614, 2.718, 22.556], [9.433, 8.872, 16.574], [5.447, 7.049, 17.929], [9.489, 7.611, 18.314], [3.167, 0.909, 17.368], [4.978, 0.694, 18.532], [5.84, 2.47, 18.513], [9.905, 4.495, 18.323], [9.904, 0.973, 20.59], [3.013, 3.758, 18.241], [9.909, 7.967, 20.594], [4.662, 7.958, 20.604], [9.862, 9.722, 22.548], [5.908, 4.468, 22.189], [8.495, 6.222, 21.082], [3.57, 10.181, 14.664], [7.38, 7.97, 20.797], [7.057, 2.719, 22.609], [7.054, 9.719, 22.606], [0.569, 1.115, 16.41], [7.173, 2.549, 17.128], [6.045, 0.698, 16.555], [2.131, 0.958, 20.786], [9.863, 6.216, 22.555], [9.576, 6.163, 16.799], [8.493, 2.722, 21.078], [3.247, 9.709, 21.084], [4.938, 8.315, 16.603], [8.17, 6.669, 13.146], [7.695, 8.632, 13.36], [9.906, 4.47, 20.593], [2.135, 7.957, 20.792], [7.379, 4.475, 20.798], [2.131, 4.458, 20.787], [5.111, 5.424, 16.769], [9.865, 2.718, 22.55], [5.91, 7.966, 22.191], [3.247, 2.71, 21.079], [8.758, 3.875, 16.384], [2.382, 1.355, 12.288], [2.061, 9.004, 16.741], [6.332, 6.378, 12.479], [4.782, 1.357, 14.789], [0.941, 10.214, 18.663], [0.398, 9.646, 15.576], [9.955, 0.173, 14.007], [9.745, 1.963, 14.941], [1.522, 5.072, 14.532]]}, "structure_after_r2SCAN": {"cell_angstrom": [10.5, 10.5, 28.0], "elements": "Si O O O O Si O Si O O O O O O O O Si O O O O Si Si O Si Si Si Si O O O O O O O O O Si O O O Si Si O O O Si O Si Si Si Si O O Si O O O O O O O Si Si O O Si Si O Si O O Hf O O O Hf O O Hf O Hf Hf Hf O O O Hf Hf Hf O O O O O O O O O O O Hf O Hf Hf O O O Hf Hf O Hf O Hf O O O O O Hf Hf O O O O O Hf O O O O Hf Hf O Hf O O O O O O O Hf Hf O O O O Gd O Sc O Sc Gd", "tags": "1111100110011010000000000111011101111111110010011001101101101011000000012121111111212112121212121221222211211111112122222122211122122111222212221111111111", "positions_angstrom": [[2.62, 10.569, 11.384], [6.797, 3.715, 11.801], [1.438, 8.271, 14.4], [2.262, 9.211, 12.161], [4.02, 0.05, 10.598], [8.188, 0.898, 7.034], [1.486, 5.811, 5.385], [4.907, 4.644, 15.568], [0.134, 2.715, 11.549], [5.612, 6.841, 7.382], [10.018, 4.666, 8.644], [8.459, 3.445, 10.007], [9.942, 5.645, 14.201], [2.063, 1.444, 8.005], [8.769, 9.28, 10.567], [3.98, 1.221, 6.056], [5.26, 0.381, 6.627], [0.76, 6.857, 7.7], [5.217, 0.581, 8.228], [10.128, 4.132, 6.138], [8.543, 2.496, 7.361], [6.962, 6.324, 8.18], [1.515, 7.2, 6.294], [6.756, 0.891, 6.222], [4.861, 9.972, 9.336], [2.427, 5.576, 11.382], [9.414, 2.293, 10.571], [2.432, 10.225, 17.847], [9.312, 0.175, 6.06], [1.03, 2.928, 14.047], [8.651, 5.652, 11.48], [3.99, 5.904, 11.525], [3.102, 7.544, 6.508], [1.65, 6.592, 12.416], [8.318, 2.75, 13.833], [3.527, 3.626, 15.562], [6.247, 9.418, 9.948], [1.428, 2.74, 12.493], [1.466, 0.021, 10.271], [10.165, 1.546, 9.358], [6.724, 5.449, 9.574], [7.308, 2.403, 12.633], [1.259, 4.335, 6.098], [4.125, 8.691, 8.643], [1.719, 5.643, 9.944], [7.865, 5.227, 7.315], [2.407, 1.551, 6.375], [7.61, 6.11, 14.864], [8.963, 5.535, 15.518], [0.943, 5.465, 8.521], [9.067, 4.085, 7.393], [7.742, 9.17, 9.354], [4.702, 5.175, 14.025], [0.387, 9.993, 7.924], [1.252, 8.134, 12.808], [2.761, 6.52, 15.892], [1.448, 0.438, 5.679], [8.37, 1.436, 11.588], [6.118, 1.46, 13.102], [7.754, 7.709, 8.613], [1.048, 4.505, 16.529], [8.077, 10.421, 8.379], [7.614, 4.68, 10.727], [4.884, 6.336, 12.868], [0.643, 8.482, 5.742], [5.111, 9.277, 6.303], [0.287, 9.986, 6.301], [4.492, 8.036, 7.186], [2.027, 2.975, 5.641], [0.948, 0.635, 8.925], [1.867, 4.512, 7.602], [4.214, 7.633, 13.525], [8.581, 9.919, 20.962], [6.064, 3.498, 15.627], [4.7, 9.912, 22.448], [8.667, 2.971, 18.718], [10.037, 1.222, 18.343], [0.805, 6.358, 18.536], [6.248, 9.84, 18.616], [2.517, 5.75, 17.713], [3.588, 9.838, 18.886], [3.508, 8.462, 15.168], [0.746, 1.157, 22.058], [8.931, 9.894, 12.435], [7.466, 1.17, 20.678], [0.663, 2.893, 18.449], [2.212, 4.15, 12.17], [5.998, 1.165, 22.072], [7.574, 9.834, 17.151], [3.338, 6.403, 20.967], [8.629, 1.235, 16.713], [1.891, 9.905, 22.486], [10.18, 8.282, 12.508], [4.7, 6.406, 22.449], [3.761, 6.726, 18.815], [1.893, 6.402, 22.486], [8.846, 9.948, 18.772], [7.146, 6.418, 22.5], [1.895, 2.904, 22.485], [8.698, 6.145, 18.932], [4.75, 4.662, 20.484], [0.748, 8.155, 22.063], [4.746, 1.16, 20.486], [0.747, 4.655, 22.062], [2.087, 2.816, 16.972], [7.478, 7.864, 17.589], [4.703, 2.914, 22.441], [9.518, 9.07, 16.516], [5.493, 7.409, 17.974], [9.588, 7.773, 18.214], [3.265, 1.098, 17.278], [5.074, 0.854, 18.445], [5.938, 2.612, 18.452], [9.989, 4.68, 18.247], [9.993, 1.169, 20.475], [3.087, 3.883, 18.236], [9.998, 8.164, 20.479], [4.75, 8.155, 20.49], [9.95, 9.918, 22.433], [5.997, 4.665, 22.074], [8.584, 6.418, 20.967], [3.605, 10.312, 14.582], [7.468, 8.166, 20.682], [7.146, 2.916, 22.494], [7.143, 9.916, 22.491], [0.665, 1.282, 16.345], [7.261, 2.74, 17.081], [6.151, 0.868, 16.51], [2.22, 1.155, 20.67], [9.952, 6.413, 22.44], [9.673, 6.366, 16.7], [8.582, 2.919, 20.963], [3.336, 9.906, 20.969], [4.972, 8.519, 16.524], [8.224, 6.793, 13.082], [7.745, 8.752, 13.33], [9.995, 4.667, 20.478], [2.224, 8.153, 20.677], [7.468, 4.672, 20.683], [2.22, 4.654, 20.672], [5.177, 5.702, 16.78], [9.954, 2.915, 22.435], [5.999, 8.162, 22.076], [3.336, 2.906, 20.964], [8.84, 4.07, 16.33], [2.416, 1.46, 12.231], [2.148, 9.188, 16.658], [6.391, 6.511, 12.413], [4.801, 1.528, 14.812], [1.031, 10.418, 18.575], [0.496, 9.8, 15.504], [10.003, 0.305, 13.952], [9.795, 2.095, 14.924], [1.635, 5.239, 14.498]]}, "run_times": ["melt and quench of 2 cells with the learned potential PET-MAD, 64 runs (154 atoms): 2,725 to 5,747 s each on 4 vCPUs (AMD EPYC, Intel Xeon).", "r²SCAN relaxation in VASP, 128 runs (154 atoms): 889 to 4,118 s each on 16 vCPUs (AMD EPYC, Intel Xeon).", "HSE06 single point in VASP, 4 runs (154 atoms): 1,072 to 1,148 s each on 16 vCPUs (AMD EPYC, Intel Xeon)."]}